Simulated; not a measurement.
{"formula": "Sr2Pt3AuGa4", "space_group": "P-4m2", "property": "surface energy and work function", "of": {"face": "(0 0 1)", "terminations": ["Sr, with Pt at 1.27 Å beneath it as cut", "Ga, with PtAu at 1.28 Å beneath it as cut"]}, "method": {"name": "r²SCAN on a slab", "program": "dft", "known_error": "In our r²SCAN tests, work functions were 0.2 eV too low on average and up to 0.7 (37 faces of 16 crystals), and five elements' mean surface energies within 21% of measurement; compounds' are untested."}, "notes": ["The surface stress is rough: in our test on one face of a metal, it went from 0.8 to 1.9 N/m with the mesh and the thickness.", "The cut breaks 20.0 Sr–Ga (3.40 Å), 10.0 Sr–Au (3.37 Å), 10.0 Sr–Pt (3.37 Å) and 5.0 Pt–Ga (2.51 Å) bonds per nm², for the two new faces together.", "The slab's two sides differ, so its energy and stress are their means, and any pair of numbers is in the order of the terminations.", "The slab is bare and stoichiometric. A learned potential (PET-OMat) chose its cut and starting positions, from which r²SCAN relaxed it, with its middle held. A reconstruction may have been missed, and no other thickness was tried.", "The values leave out spin–orbit coupling."], "values": {"mean_surface_energy_J_per_m2": 1.03, "work_function_eV": [2.04, 4.48], "mean_tensile_surface_stress_averaged_over_directions_N_per_m": 1.1, "outer_atoms_move_out_from_slab_middle_A": [{"Sr": -0.16}, {"Ga": -0.08}]}, "structure": {"cell": {"a": 4.476, "c": 10.086}, "sites": [["Sr", "2g", 0, 0.5, 0.2494], ["Pt", "1a", 0, 0, 0], ["Pt", "2g", 0, 0.5, 0.6243], ["Au", "1b", 0.5, 0.5, 0], ["Ga", "1c", 0.5, 0.5, 0.5], ["Ga", "1d", 0, 0, 0.5], ["Ga", "2g", 0, 0.5, 0.8729]], "relaxed_in": "r²SCAN", "starting_structure": "a calculated one from the Alexandria database", "slab": {"atoms": 20, "thickness_A": 20.2, "surface_cell": {"a": 4.48, "b": 4.48, "gamma": 90.0}}}, "ground_state": {"method": "r²SCAN", "program": "dft", "energy_above_hull_meV_per_atom": 8, "magnetic_order": "none"}, "notes_on_the_results": {"notes": ["Another cut of this face gives 1.1 J/m², as the mean of its two sides."]}, "run_times": {"this_property": ["The learned potential PET-OMat, first guess at the structure, which DFT may not use (10 atoms): 8 s on 4 vCPUs (AMD EPYC).", "The learned potential PET-OMat, screening and relaxations of candidate slabs, 3 runs (at most 112 atoms): from 24 s (1 face) to 3.8 min (13 faces) on 16 vCPUs, summing to 5.2 min.", "r²SCAN relaxation in a fixed cell, 4 runs (cell with vacuum): from 43 s (20 atoms, 81 k-points, 4 steps) to 3.3 min (40 atoms, 24 k-points, 5 steps) on 16 vCPUs (Intel Xeon), summing to 6.5 min.", "r²SCAN single point, 8 runs: from 19 s (10 atoms, 1,183 k-points) to 99 s (40 atoms, 45 k-points, cell with vacuum) on 16 vCPUs (Intel Xeon), summing to 8.1 min.", "Together these used 5.3 vCPU-hours.", "These runs were for 4 cuts of its faces together."]}}